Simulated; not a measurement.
{"material": "amorphous Ga₀.₆Ta₀.₄O₁.₉ on 4H-SiC", "family": "amorphous insulators on GaN and silicon carbide", "design": {"channel": "4H-SiC", "host": "Ga", "guest": "Ta", "share": 0.4, "nitrogen": 0}, "what": "one periodic stack of amorphous Ga₀.₆Ta₀.₄O₁.₉ and 4H-SiC(0001), with two interfaces", "formula": "Ga22Ta14C120H24O80Si120", "method": "Quenched from the melt with the learned potential PET-MAD, and partly relaxed in r²SCAN with the channel's inner planes held. The barriers use this stack's line-up, HSE06 edges for the channel, and dielectric-dependent PBE0 edges for the vibrating glass. The channel is two mirrored halves, whose backs are capped with hydrogen and face each other across a gap.", "check_against_measurements": {"summary": "Barriers for holes were compared with 18 photoemission values from three groups, mostly of simple oxides on GaN. A change of insulator within one group's values was 0.63 eV off, against 1.03 eV for predicting no change, but among the metal oxides alone it was hardly better than predicting no change. Barriers for electrons failed the same check (1.6 eV off, no better than no change), and oxynitrides, the interface's own dipole and the other properties are unchecked.", "properties": {"barrier for holes": {"bar": "missed, with an error in a change of 0.63 eV, where 0.5 was allowed and predicting no change gives 1.03", "least_change_taken_as_resolved": "0.65 eV"}}, "failed": {"barrier for electrons": "an error in a change of 1.63 eV, against a bar of 0.50 and 1.60 for predicting no change"}}, "known_limit": "Against 12 measured cases on GaN and SiC, ten of this method's conduction edges were within about 0.8 eV, as often high as low. MgO's was about 3 eV too low, and that of an oxide of Al and Ti 1.5 eV too high. So a change in the barrier for electrons between insulators was no better than predicting none.", "caveats": ["By our own rule, a cell is partly crystallised if its cations' strongest Bragg peak is over half a perfect crystal's. Glassy ones have 0.15 to 0.4 of it, and some lie between.", "The hybrid's gaps of these glasses can miss those of real films by about 2 eV either way. Silica's is 9.9 eV against a measured 8.9 (Afanas'ev and Stesmans, 2000), and MgO's barriers on GaN are 2.3 eV for holes and 0.1 for electrons, against a measured 1.2 and 2.8 (Supardan and colleagues, 2019)."], "quench_ps": 14.4, "partly_crystallised": false, "strongest_bragg_peak_of_the_cations": 0.219, "barriers_ev": {"electrons": 0.308, "holes": 2.446}, "r2scan_gap_at_one_k_point_ev": 2.252, "largest_force_left_ev_angstrom": 0.52, "structure_from_learned_potential": {"lattice_angstrom": [[9.228, 5.328, 0.0], [-9.228, 5.328, 0.0], [0.0, 0.0, 45.189]], "sites_fractional": [["Si", 0.0061, 0.5066, 0.6069], ["Si", 0.1712, 0.8323, 0.6065], ["Si", 0.0042, 0.0068, 0.606], ["Si", 0.1706, 0.3368, 0.6059], ["Si", 0.3365, 0.6666, 0.6072], ["Si", 0.33, 0.1612, 0.6079], ["Si", 0.5019, 0.5004, 0.6048], ["Si", 0.669, 0.8373, 0.6061], ["Si", 0.5055, 0.006, 0.6062], ["Si", 0.6687, 0.3346, 0.6056], ["Si", 0.8322, 0.6681, 0.6068], ["Si", 0.833, 0.1737, 0.6071], ["C", 0.1717, 0.6686, 0.592], ["C", 0.3351, 0.0005, 0.5927], ["C", 0.1697, 0.169, 0.5925], ["C", 0.3364, 0.5022, 0.592], ["C", 0.5015, 0.8357, 0.5933], ["C", 0.4984, 0.3301, 0.5932], ["C", 0.6685, 0.6688, 0.5919], ["C", 0.8364, 0.0059, 0.5929], ["C", 0.6688, 0.17, 0.5914], ["C", 0.8359, 0.5037, 0.5931], ["C", 0.0016, 0.8351, 0.594], ["C", 0.0026, 0.337, 0.5933], ["Si", 0.1678, 0.667, 0.5507], ["Si", 0.3337, 0.0002, 0.5509], ["Si", 0.1673, 0.167, 0.5507], ["Si", 0.3336, 0.5006, 0.5505], ["Si", 0.4998, 0.8335, 0.5511], ["Si", 0.4991, 0.3319, 0.551], ["Si", 0.6671, 0.6671, 0.5505], ["Si", 0.8339, 0.0015, 0.551], ["Si", 0.667, 0.1671, 0.5503], ["Si", 0.8339, 0.5009, 0.551], ["Si", 1.0, 0.8333, 0.5512], ["Si", 0.0002, 0.3339, 0.5511], ["C", 0.1667, 0.5, 0.5369], ["C", 0.3333, 0.8333, 0.5369], ["C", 0.1667, 1.0, 0.5369], ["C", 0.3333, 0.3333, 0.5369], ["C", 0.5, 0.6667, 0.5369], ["C", 0.5, 0.1667, 0.5369], ["C", 0.6667, 0.5, 0.5369], ["C", 0.8333, 0.8333, 0.5369], ["C", 0.6667, 1.0, 0.5369], ["C", 0.8333, 0.3333, 0.5369], ["C", 0.0, 0.6667, 0.5369], ["C", 0.0, 0.1667, 0.5369], ["Si", 0.1667, 0.5, 0.495], ["Si", 0.3333, 0.8333, 0.495], ["Si", 0.1667, 1.0, 0.495], ["Si", 0.3333, 0.3333, 0.495], ["Si", 0.5, 0.6667, 0.495], ["Si", 0.5, 0.1667, 0.495], ["Si", 0.6667, 0.5, 0.495], ["Si", 0.8333, 0.8333, 0.495], ["Si", 0.6667, 1.0, 0.495], ["Si", 0.8333, 0.3333, 0.495], ["Si", 0.0, 0.6667, 0.495], ["Si", 0.0, 0.1667, 0.495], ["C", 0.1667, 0.6667, 0.481], ["C", 0.3333, 0.0, 0.481], ["C", 0.1667, 0.1667, 0.481], ["C", 0.3333, 0.5, 0.481], ["C", 0.5, 0.8333, 0.481], ["C", 0.5, 0.3333, 0.481], ["C", 0.6667, 0.6667, 0.481], ["C", 0.8333, 0.0, 0.481], ["C", 0.6667, 0.1667, 0.481], ["C", 0.8333, 0.5, 0.481], ["C", 0.0, 0.8333, 0.481], ["C", 0.0, 0.3333, 0.481], ["Si", 0.1667, 0.6667, 0.4393], ["Si", 0.3333, 0.0, 0.4393], ["Si", 0.1667, 0.1667, 0.4393], ["Si", 0.3333, 0.5, 0.4393], ["Si", 0.5, 0.8333, 0.4393], ["Si", 0.5, 0.3333, 0.4393], ["Si", 0.6667, 0.6667, 0.4393], ["Si", 0.8333, 0.0, 0.4393], ["Si", 0.6667, 0.1667, 0.4393], ["Si", 0.8333, 0.5, 0.4393], ["Si", 0.0, 0.8333, 0.4393], ["Si", 0.0, 0.3333, 0.4393], ["C", 1.0, 0.5, 0.4255], ["C", 0.1667, 0.8333, 0.4255], ["C", 0.0, 0.0, 0.4255], ["C", 0.1667, 0.3333, 0.4255], ["C", 0.3333, 0.6667, 0.4255], ["C", 0.3333, 0.1667, 0.4255], ["C", 0.5, 0.5, 0.4255], ["C", 0.6667, 0.8333, 0.4255], ["C", 0.5, 1.0, 0.4255], ["C", 0.6667, 0.3333, 0.4255], ["C", 0.8333, 0.6667, 0.4255], ["C", 0.8333, 0.1667, 0.4255], ["Si", 1.0, 0.5, 0.3836], ["Si", 0.1667, 0.8333, 0.3836], ["Si", 0.0, 0.0, 0.3836], ["Si", 0.1667, 0.3333, 0.3836], ["Si", 0.3333, 0.6667, 0.3836], ["Si", 0.3333, 0.1667, 0.3836], ["Si", 0.5, 0.5, 0.3836], ["Si", 0.6667, 0.8333, 0.3836], ["Si", 0.5, 1.0, 0.3836], ["Si", 0.6667, 0.3333, 0.3836], ["Si", 0.8333, 0.6667, 0.3836], ["Si", 0.8333, 0.1667, 0.3836], ["C", 0.1667, 0.6667, 0.3696], ["C", 0.3333, 0.0, 0.3696], ["C", 0.1667, 0.1667, 0.3696], ["C", 0.3333, 0.5, 0.3696], ["C", 0.5, 0.8333, 0.3696], ["C", 0.5, 0.3333, 0.3696], ["C", 0.6667, 0.6667, 0.3696], ["C", 0.8333, 0.0, 0.3696], ["C", 0.6667, 0.1667, 0.3696], ["C", 0.8333, 0.5, 0.3696], ["C", 0.0, 0.8333, 0.3696], ["C", 0.0, 0.3333, 0.3696], ["H", 0.1667, 0.6667, 0.3459], ["H", 0.3333, 0.0, 0.3459], ["H", 0.1667, 0.1667, 0.3459], ["H", 0.3333, 0.5, 0.3459], ["H", 0.5, 0.8333, 0.3459], ["H", 0.5, 0.3333, 0.3459], ["H", 0.6667, 0.6667, 0.3459], ["H", 0.8333, 0.0, 0.3459], ["H", 0.6667, 0.1667, 0.3459], ["H", 0.8333, 0.5, 0.3459], ["H", 0.0, 0.8333, 0.3459], ["H", 0.0, 0.3333, 0.3459], ["Si", 1.0, 0.4996, 0.9995], ["Si", 0.1664, 0.8318, 0.9992], ["Si", 0.9987, 0.9997, 0.9999], ["Si", 0.1665, 0.3306, 0.0], ["Si", 0.333, 0.665, 0.0003], ["Si", 0.3281, 0.1619, 0.9998], ["Si", 0.4966, 0.4965, 0.9999], ["Si", 0.6664, 0.8349, 0.0005], ["Si", 0.4989, 0.0006, 0.9996], ["Si", 0.6648, 0.3321, 0.0006], ["Si", 0.8313, 0.6652, 0.998], ["Si", 0.8302, 0.1661, 0.0002], ["C", 0.1667, 0.6659, 0.0139], ["C", 0.331, 0.9983, 0.0137], ["C", 0.1644, 0.1643, 0.0142], ["C", 0.3322, 0.498, 0.0142], ["C", 0.4987, 0.833, 0.0137], ["C", 0.4965, 0.3304, 0.0136], ["C", 0.6648, 0.6649, 0.0127], ["C", 0.8335, 0.0007, 0.0142], ["C", 0.6656, 0.1669, 0.0145], ["C", 0.8322, 0.5002, 0.0134], ["C", 0.9976, 0.8319, 0.0129], ["C", 0.9997, 0.3325, 0.0132], ["Si", 0.1668, 0.6667, 0.0555], ["Si", 0.3328, 0.9997, 0.0554], ["Si", 0.1662, 0.1661, 0.0558], ["Si", 0.3331, 0.4996, 0.0558], ["Si", 0.4996, 0.8334, 0.0555], ["Si", 0.4992, 0.3326, 0.0556], ["Si", 0.6667, 0.6662, 0.0552], ["Si", 0.8336, 0.0003, 0.0557], ["Si", 0.6666, 0.1668, 0.0558], ["Si", 0.8333, 0.5004, 0.0553], ["Si", 0.9994, 0.8329, 0.0551], ["Si", 0.9999, 0.3333, 0.0553], ["C", 0.1667, 0.5, 0.0695], ["C", 0.3333, 0.8333, 0.0695], ["C", 0.1667, 1.0, 0.0695], ["C", 0.3333, 0.3333, 0.0695], ["C", 0.5, 0.6667, 0.0695], ["C", 0.5, 0.1667, 0.0695], ["C", 0.6667, 0.5, 0.0695], ["C", 0.8333, 0.8333, 0.0695], ["C", 0.6667, 1.0, 0.0695], ["C", 0.8333, 0.3333, 0.0695], ["C", 0.0, 0.6667, 0.0695], ["C", 0.0, 0.1667, 0.0695], ["Si", 0.1667, 0.5, 0.1114], ["Si", 0.3333, 0.8333, 0.1114], ["Si", 0.1667, 1.0, 0.1114], ["Si", 0.3333, 0.3333, 0.1114], ["Si", 0.5, 0.6667, 0.1114], ["Si", 0.5, 0.1667, 0.1114], ["Si", 0.6667, 0.5, 0.1114], ["Si", 0.8333, 0.8333, 0.1114], ["Si", 0.6667, 1.0, 0.1114], ["Si", 0.8333, 0.3333, 0.1114], ["Si", 0.0, 0.6667, 0.1114], ["Si", 0.0, 0.1667, 0.1114], ["C", 0.1667, 0.6667, 0.1254], ["C", 0.3333, 0.0, 0.1254], ["C", 0.1667, 0.1667, 0.1254], ["C", 0.3333, 0.5, 0.1254], ["C", 0.5, 0.8333, 0.1254], ["C", 0.5, 0.3333, 0.1254], ["C", 0.6667, 0.6667, 0.1254], ["C", 0.8333, 0.0, 0.1254], ["C", 0.6667, 0.1667, 0.1254], ["C", 0.8333, 0.5, 0.1254], ["C", 0.0, 0.8333, 0.1254], ["C", 0.0, 0.3333, 0.1254], ["Si", 0.1667, 0.6667, 0.1672], ["Si", 0.3333, 0.0, 0.1672], ["Si", 0.1667, 0.1667, 0.1672], ["Si", 0.3333, 0.5, 0.1672], ["Si", 0.5, 0.8333, 0.1672], ["Si", 0.5, 0.3333, 0.1672], ["Si", 0.6667, 0.6667, 0.1672], ["Si", 0.8333, 0.0, 0.1672], ["Si", 0.6667, 0.1667, 0.1672], ["Si", 0.8333, 0.5, 0.1672], ["Si", 0.0, 0.8333, 0.1672], ["Si", 0.0, 0.3333, 0.1672], ["C", 1.0, 0.5, 0.181], ["C", 0.1667, 0.8333, 0.181], ["C", 0.0, 0.0, 0.181], ["C", 0.1667, 0.3333, 0.181], ["C", 0.3333, 0.6667, 0.181], ["C", 0.3333, 0.1667, 0.181], ["C", 0.5, 0.5, 0.181], ["C", 0.6667, 0.8333, 0.181], ["C", 0.5, 1.0, 0.181], ["C", 0.6667, 0.3333, 0.181], ["C", 0.8333, 0.6667, 0.181], ["C", 0.8333, 0.1667, 0.181], ["Si", 1.0, 0.5, 0.2229], ["Si", 0.1667, 0.8333, 0.2229], ["Si", 0.0, 0.0, 0.2229], ["Si", 0.1667, 0.3333, 0.2229], ["Si", 0.3333, 0.6667, 0.2229], ["Si", 0.3333, 0.1667, 0.2229], ["Si", 0.5, 0.5, 0.2229], ["Si", 0.6667, 0.8333, 0.2229], ["Si", 0.5, 1.0, 0.2229], ["Si", 0.6667, 0.3333, 0.2229], ["Si", 0.8333, 0.6667, 0.2229], ["Si", 0.8333, 0.1667, 0.2229], ["C", 0.1667, 0.6667, 0.2368], ["C", 0.3333, 0.0, 0.2368], ["C", 0.1667, 0.1667, 0.2368], ["C", 0.3333, 0.5, 0.2368], ["C", 0.5, 0.8333, 0.2368], ["C", 0.5, 0.3333, 0.2368], ["C", 0.6667, 0.6667, 0.2368], ["C", 0.8333, 0.0, 0.2368], ["C", 0.6667, 0.1667, 0.2368], ["C", 0.8333, 0.5, 0.2368], ["C", 0.0, 0.8333, 0.2368], ["C", 0.0, 0.3333, 0.2368], ["H", 0.1667, 0.6667, 0.2605], ["H", 0.3333, 0.0, 0.2605], ["H", 0.1667, 0.1667, 0.2605], ["H", 0.3333, 0.5, 0.2605], ["H", 0.5, 0.8333, 0.2605], ["H", 0.5, 0.3333, 0.2605], ["H", 0.6667, 0.6667, 0.2605], ["H", 0.8333, 0.0, 0.2605], ["H", 0.6667, 0.1667, 0.2605], ["H", 0.8333, 0.5, 0.2605], ["H", 0.0, 0.8333, 0.2605], ["H", 0.0, 0.3333, 0.2605], ["O", 0.1854, 0.3382, 0.6417], ["O", 0.5177, 0.031, 0.642], ["O", 0.4879, 0.6411, 0.8484], ["Ga", 0.8394, 0.8576, 0.6591], ["O", 0.2347, 0.7006, 0.7864], ["O", 0.8382, 0.662, 0.9615], ["O", 0.7171, 0.6629, 0.7511], ["O", 0.2455, 0.0091, 0.7771], ["Ga", 0.1538, 0.9797, 0.8617], ["O", 0.5386, 0.3064, 0.7971], ["Ta", 0.8048, 0.9857, 0.9352], ["O", 0.528, 0.1038, 0.8702], ["Ga", 0.5258, 0.3633, 0.9386], ["O", 0.8152, 0.1577, 0.964], ["Ga", 0.8555, 0.8427, 0.7678], ["O", 0.002, 0.5043, 0.9638], ["Ga", 0.6395, 0.1531, 0.9415], ["O", 0.9966, 0.1559, 0.919], ["O", 0.4488, 0.594, 0.9071], ["Ta", 0.2018, 0.1405, 0.7582], ["O", 0.5052, 0.4997, 0.641], ["O", 0.0444, 0.0622, 0.848], ["O", 0.0021, 0.014, 0.9629], ["O", 0.3412, 0.3395, 0.6856], ["O", 0.1876, 0.829, 0.6426], ["O", 0.3361, 0.6471, 0.9641], ["Ga", 0.3626, 0.9973, 0.6664], ["O", 0.875, 0.3352, 0.6975], ["O", 0.8131, 0.3299, 0.9056], ["O", 0.6868, 0.038, 0.9165], ["O", 0.1699, 0.5462, 0.8409], ["O", 0.2047, 0.5138, 0.6898], ["Ta", 0.8882, 0.6778, 0.8261], ["Ga", 0.482, 0.5061, 0.8755], ["Ga", 0.3677, 0.5166, 0.669], ["O", 0.7939, 0.4403, 0.7555], ["O", 0.3057, 0.353, 0.8518], ["O", 0.9654, 0.6749, 0.9084], ["Ga", 0.8513, 0.9388, 0.8402], ["O", 0.3022, 0.1299, 0.6448], ["Ta", 0.1608, 0.6613, 0.6732], ["O", 0.4102, 0.6577, 0.7371], ["O", 0.6798, 0.8424, 0.6417], ["O", 0.1659, 0.0248, 0.902], ["Ga", 0.1728, 0.1919, 0.6665], ["Ga", 0.4625, 0.2921, 0.7074], ["O", 0.3569, 0.544, 0.7945], ["Ga", 0.0777, 0.3519, 0.7153], ["O", 0.2001, 0.3495, 0.7477], ["Ta", 0.2543, 0.5519, 0.7606], ["O", 0.8191, 0.6758, 0.6446], ["O", 0.0074, 0.0097, 0.7495], ["Ga", 0.6571, 0.5333, 0.6678], ["Ga", 0.5976, 0.703, 0.7266], ["O", 0.749, 0.2652, 0.8467], ["O", 0.6755, 0.3424, 0.6418], ["Ga", 0.8999, 0.4878, 0.7216], ["Ta", 0.6095, 0.046, 0.8382], ["Ga", 0.9789, 0.3161, 0.905], ["Ta", 0.351, 0.6596, 0.8266], ["O", 0.502, 0.0088, 0.9643], ["Ta", 0.7063, 0.2262, 0.6733], ["O", 0.7043, 0.0563, 0.6928], ["Ta", 0.6524, 0.3003, 0.8809], ["Ga", 0.7996, 0.6713, 0.9186], ["O", 0.8531, 0.88, 0.6978], ["O", 0.9698, 0.7623, 0.7865], ["O", 0.678, 0.4183, 0.695], ["O", 0.8343, 0.7698, 0.8538], ["O", 0.6401, 0.4939, 0.9068], ["O", 0.3044, 0.8365, 0.6896], ["O", 0.845, 0.9559, 0.799], ["O", 0.3241, 0.0909, 0.8406], ["O", 0.4861, 0.4837, 0.9631], ["Ga", 0.1744, 0.8349, 0.795], ["O", 0.3107, 0.1572, 0.9632], ["O", 0.4959, 0.393, 0.7434], ["O", 0.5317, 0.2162, 0.9166], ["O", 0.0694, 0.495, 0.7406], ["O", 0.5522, 0.3865, 0.8571], ["O", 0.5064, 0.1546, 0.6894], ["O", 0.2868, 0.1384, 0.7234], ["O", 0.3229, 0.321, 0.9188], ["O", 0.7214, 0.9807, 0.8551], ["O", 0.0105, 0.6407, 0.6976], ["O", 0.652, 0.3242, 0.9641], ["O", 0.6832, 0.8507, 0.9647], ["O", 0.9981, 0.2838, 0.8095], ["Ga", 0.1142, 0.2567, 0.8388], ["Ta", 0.1683, 0.1404, 0.933], ["O", 0.4317, 0.8669, 0.8297], ["O", 0.3318, 0.6507, 0.6436], ["O", 0.0031, 0.2914, 0.8661], ["O", 0.2432, 0.241, 0.7988], ["O", 0.0088, 0.0149, 0.6431], ["Ta", 0.8379, 0.0374, 0.7156], ["Ga", 0.8537, 0.1343, 0.786], ["Ga", 0.0248, 0.6646, 0.9445], ["O", 0.7103, 0.8897, 0.7431], ["O", 0.0242, 0.5325, 0.6422], ["O", 0.7083, 0.5864, 0.8058], ["O", 0.1487, 0.4732, 0.9161], ["O", 0.9036, 0.5283, 0.8407], ["O", 0.1802, 0.3267, 0.9638], ["Ga", 0.9569, 0.3907, 0.8387], ["O", 0.8002, 0.8401, 0.9121], ["O", 0.8167, 0.1928, 0.6426], ["O", 0.1057, 0.8254, 0.8352], ["O", 0.6773, 0.0975, 0.7994], ["Ta", 0.6488, 0.4668, 0.7699], ["Ta", 0.3109, 0.5024, 0.9362], ["Ta", 0.3953, 0.2701, 0.8255], ["O", 0.89, 0.1801, 0.7467], ["O", 0.0325, 0.1784, 0.6957], ["O", 0.5633, 0.6217, 0.6897], ["O", 0.1621, 0.8255, 0.9635]]}, "structure_after_r2scan": {"lattice_angstrom": [[9.228, 5.328, 0.0], [-9.228, 5.328, 0.0], [0.0, 0.0, 45.189]], "sites_fractional": [["Si", 0.0044, 0.5052, 0.607], ["Si", 0.1695, 0.8311, 0.6063], ["Si", 0.0064, 0.0065, 0.6058], ["Si", 0.1712, 0.3345, 0.6073], ["Si", 0.3339, 0.6652, 0.6072], ["Si", 0.3312, 0.162, 0.6084], ["Si", 0.5013, 0.5011, 0.6052], ["Si", 0.6694, 0.8356, 0.606], ["Si", 0.504, 0.0022, 0.6061], ["Si", 0.6699, 0.3316, 0.6068], ["Si", 0.8304, 0.6664, 0.6071], ["Si", 0.8337, 0.1674, 0.6056], ["C", 0.17, 0.6675, 0.592], ["C", 0.3349, 1.0, 0.5931], ["C", 0.1712, 0.1691, 0.5927], ["C", 0.3347, 0.5006, 0.5924], ["C", 0.5009, 0.8334, 0.5934], ["C", 0.5002, 0.3308, 0.5943], ["C", 0.6676, 0.6673, 0.5919], ["C", 0.8373, 0.0024, 0.5922], ["C", 0.6682, 0.167, 0.5915], ["C", 0.8343, 0.5017, 0.5936], ["C", 0.0008, 0.8335, 0.594], ["C", 0.0031, 0.3355, 0.5939], ["Si", 0.1676, 0.6668, 0.5507], ["Si", 0.3337, 0.0002, 0.551], ["Si", 0.1677, 0.1673, 0.5508], ["Si", 0.3332, 0.5001, 0.5508], ["Si", 0.4997, 0.833, 0.5511], ["Si", 0.4995, 0.332, 0.5514], ["Si", 0.6669, 0.6667, 0.5505], ["Si", 0.834, 0.0005, 0.5506], ["Si", 0.6667, 0.1667, 0.5504], ["Si", 0.8334, 0.5004, 0.5512], ["Si", 0.9996, 0.8328, 0.5512], ["Si", 0.0008, 0.3339, 0.5513], ["C", 0.1667, 0.5, 0.5369], ["C", 0.3333, 0.8333, 0.5369], ["C", 0.1667, 1.0, 0.5369], ["C", 0.3333, 0.3333, 0.5369], ["C", 0.5, 0.6667, 0.5369], ["C", 0.5, 0.1667, 0.5369], ["C", 0.6667, 0.5, 0.5369], ["C", 0.8333, 0.8333, 0.5369], ["C", 0.6667, 1.0, 0.5369], ["C", 0.8333, 0.3333, 0.5369], ["C", 0.0, 0.6667, 0.5369], ["C", 0.0, 0.1667, 0.5369], ["Si", 0.1667, 0.5, 0.495], ["Si", 0.3333, 0.8333, 0.495], ["Si", 0.1667, 1.0, 0.495], ["Si", 0.3333, 0.3333, 0.495], ["Si", 0.5, 0.6667, 0.495], ["Si", 0.5, 0.1667, 0.495], ["Si", 0.6667, 0.5, 0.495], ["Si", 0.8333, 0.8333, 0.495], ["Si", 0.6667, 1.0, 0.495], ["Si", 0.8333, 0.3333, 0.495], ["Si", 0.0, 0.6667, 0.495], ["Si", 0.0, 0.1667, 0.495], ["C", 0.1667, 0.6667, 0.481], ["C", 0.3333, 0.0, 0.481], ["C", 0.1667, 0.1667, 0.481], ["C", 0.3333, 0.5, 0.481], ["C", 0.5, 0.8333, 0.481], ["C", 0.5, 0.3333, 0.481], ["C", 0.6667, 0.6667, 0.481], ["C", 0.8333, 0.0, 0.481], ["C", 0.6667, 0.1667, 0.481], ["C", 0.8333, 0.5, 0.481], ["C", 0.0, 0.8333, 0.481], ["C", 0.0, 0.3333, 0.481], ["Si", 0.1667, 0.6667, 0.4393], ["Si", 0.3333, 0.0, 0.4393], ["Si", 0.1667, 0.1667, 0.4393], ["Si", 0.3333, 0.5, 0.4393], ["Si", 0.5, 0.8333, 0.4393], ["Si", 0.5, 0.3333, 0.4393], ["Si", 0.6667, 0.6667, 0.4393], ["Si", 0.8333, 0.0, 0.4393], ["Si", 0.6667, 0.1667, 0.4393], ["Si", 0.8333, 0.5, 0.4393], ["Si", 0.0, 0.8333, 0.4393], ["Si", 0.0, 0.3333, 0.4393], ["C", 1.0, 0.5, 0.4255], ["C", 0.1667, 0.8333, 0.4255], ["C", 0.0, 0.0, 0.4255], ["C", 0.1667, 0.3333, 0.4255], ["C", 0.3333, 0.6667, 0.4255], ["C", 0.3333, 0.1667, 0.4255], ["C", 0.5, 0.5, 0.4255], ["C", 0.6667, 0.8333, 0.4255], ["C", 0.5, 1.0, 0.4255], ["C", 0.6667, 0.3333, 0.4255], ["C", 0.8333, 0.6667, 0.4255], ["C", 0.8333, 0.1667, 0.4255], ["Si", 1.0, 0.5, 0.3836], ["Si", 0.1667, 0.8333, 0.3836], ["Si", 0.0, 0.0, 0.3836], ["Si", 0.1667, 0.3333, 0.3836], ["Si", 0.3333, 0.6667, 0.3836], ["Si", 0.3333, 0.1667, 0.3836], ["Si", 0.5, 0.5, 0.3836], ["Si", 0.6667, 0.8333, 0.3836], ["Si", 0.5, 1.0, 0.3836], ["Si", 0.6667, 0.3333, 0.3836], ["Si", 0.8333, 0.6667, 0.3836], ["Si", 0.8333, 0.1667, 0.3836], ["C", 0.1667, 0.6667, 0.3696], ["C", 0.3333, 0.0, 0.3696], ["C", 0.1667, 0.1667, 0.3696], ["C", 0.3333, 0.5, 0.3696], ["C", 0.5, 0.8333, 0.3696], ["C", 0.5, 0.3333, 0.3696], ["C", 0.6667, 0.6667, 0.3696], ["C", 0.8333, 0.0, 0.3696], ["C", 0.6667, 0.1667, 0.3696], ["C", 0.8333, 0.5, 0.3696], ["C", 0.0, 0.8333, 0.3696], ["C", 0.0, 0.3333, 0.3696], ["H", 0.1667, 0.6667, 0.3459], ["H", 0.3333, 0.0, 0.3459], ["H", 0.1667, 0.1667, 0.3459], ["H", 0.3333, 0.5, 0.3459], ["H", 0.5, 0.8333, 0.3459], ["H", 0.5, 0.3333, 0.3459], ["H", 0.6667, 0.6667, 0.3459], ["H", 0.8333, 0.0, 0.3459], ["H", 0.6667, 0.1667, 0.3459], ["H", 0.8333, 0.5, 0.3459], ["H", 0.0, 0.8333, 0.3459], ["H", 0.0, 0.3333, 0.3459], ["Si", 0.9997, 0.4996, 0.9993], ["Si", 0.168, 0.8331, 0.9998], ["Si", 0.9981, 0.0001, 0.0005], ["Si", 0.1666, 0.3312, 0.0003], ["Si", 0.3339, 0.6652, 0.0004], ["Si", 0.3281, 0.1619, 0.0002], ["Si", 0.4973, 0.4967, 0.9999], ["Si", 0.6668, 0.835, 0.0003], ["Si", 0.4993, 0.0016, 0.999], ["Si", 0.6642, 0.3312, 0.0002], ["Si", 0.8326, 0.6661, 0.9986], ["Si", 0.83, 0.1658, 0.9999], ["C", 0.167, 0.6656, 0.0138], ["C", 0.3325, 0.9993, 0.0138], ["C", 0.1645, 0.1649, 0.0143], ["C", 0.3328, 0.4981, 0.0141], ["C", 0.4993, 0.8337, 0.0133], ["C", 0.497, 0.3308, 0.0134], ["C", 0.6652, 0.6652, 0.0125], ["C", 0.8329, 0.0006, 0.0142], ["C", 0.6659, 0.167, 0.0142], ["C", 0.8317, 0.4994, 0.0132], ["C", 0.9986, 0.8328, 0.0131], ["C", 0.9995, 0.3324, 0.0128], ["Si", 0.1668, 0.6664, 0.0555], ["Si", 0.3332, 0.9998, 0.0555], ["Si", 0.1662, 0.1662, 0.0559], ["Si", 0.3332, 0.4995, 0.0558], ["Si", 0.4997, 0.8336, 0.0554], ["Si", 0.4993, 0.3326, 0.0555], ["Si", 0.6665, 0.6662, 0.0552], ["Si", 0.8333, 0.0003, 0.0558], ["Si", 0.6665, 0.1667, 0.0556], ["Si", 0.8331, 0.4999, 0.0552], ["Si", 0.9995, 0.8331, 0.0553], ["Si", 0.9998, 0.3332, 0.0553], ["C", 0.1667, 0.5, 0.0695], ["C", 0.3333, 0.8333, 0.0695], ["C", 0.1667, 1.0, 0.0695], ["C", 0.3333, 0.3333, 0.0695], ["C", 0.5, 0.6667, 0.0695], ["C", 0.5, 0.1667, 0.0695], ["C", 0.6667, 0.5, 0.0695], ["C", 0.8333, 0.8333, 0.0695], ["C", 0.6667, 1.0, 0.0695], ["C", 0.8333, 0.3333, 0.0695], ["C", 0.0, 0.6667, 0.0695], ["C", 0.0, 0.1667, 0.0695], ["Si", 0.1667, 0.5, 0.1114], ["Si", 0.3333, 0.8333, 0.1114], ["Si", 0.1667, 1.0, 0.1114], ["Si", 0.3333, 0.3333, 0.1114], ["Si", 0.5, 0.6667, 0.1114], ["Si", 0.5, 0.1667, 0.1114], ["Si", 0.6667, 0.5, 0.1114], ["Si", 0.8333, 0.8333, 0.1114], ["Si", 0.6667, 1.0, 0.1114], ["Si", 0.8333, 0.3333, 0.1114], ["Si", 0.0, 0.6667, 0.1114], ["Si", 0.0, 0.1667, 0.1114], ["C", 0.1667, 0.6667, 0.1254], ["C", 0.3333, 0.0, 0.1254], ["C", 0.1667, 0.1667, 0.1254], ["C", 0.3333, 0.5, 0.1254], ["C", 0.5, 0.8333, 0.1254], ["C", 0.5, 0.3333, 0.1254], ["C", 0.6667, 0.6667, 0.1254], ["C", 0.8333, 0.0, 0.1254], ["C", 0.6667, 0.1667, 0.1254], ["C", 0.8333, 0.5, 0.1254], ["C", 0.0, 0.8333, 0.1254], ["C", 0.0, 0.3333, 0.1254], ["Si", 0.1667, 0.6667, 0.1672], ["Si", 0.3333, 0.0, 0.1672], ["Si", 0.1667, 0.1667, 0.1672], ["Si", 0.3333, 0.5, 0.1672], ["Si", 0.5, 0.8333, 0.1672], ["Si", 0.5, 0.3333, 0.1672], ["Si", 0.6667, 0.6667, 0.1672], ["Si", 0.8333, 0.0, 0.1672], ["Si", 0.6667, 0.1667, 0.1672], ["Si", 0.8333, 0.5, 0.1672], ["Si", 0.0, 0.8333, 0.1672], ["Si", 0.0, 0.3333, 0.1672], ["C", 1.0, 0.5, 0.181], ["C", 0.1667, 0.8333, 0.181], ["C", 0.0, 0.0, 0.181], ["C", 0.1667, 0.3333, 0.181], ["C", 0.3333, 0.6667, 0.181], ["C", 0.3333, 0.1667, 0.181], ["C", 0.5, 0.5, 0.181], ["C", 0.6667, 0.8333, 0.181], ["C", 0.5, 1.0, 0.181], ["C", 0.6667, 0.3333, 0.181], ["C", 0.8333, 0.6667, 0.181], ["C", 0.8333, 0.1667, 0.181], ["Si", 1.0, 0.5, 0.2229], ["Si", 0.1667, 0.8333, 0.2229], ["Si", 0.0, 0.0, 0.2229], ["Si", 0.1667, 0.3333, 0.2229], ["Si", 0.3333, 0.6667, 0.2229], ["Si", 0.3333, 0.1667, 0.2229], ["Si", 0.5, 0.5, 0.2229], ["Si", 0.6667, 0.8333, 0.2229], ["Si", 0.5, 1.0, 0.2229], ["Si", 0.6667, 0.3333, 0.2229], ["Si", 0.8333, 0.6667, 0.2229], ["Si", 0.8333, 0.1667, 0.2229], ["C", 0.1667, 0.6667, 0.2368], ["C", 0.3333, 0.0, 0.2368], ["C", 0.1667, 0.1667, 0.2368], ["C", 0.3333, 0.5, 0.2368], ["C", 0.5, 0.8333, 0.2368], ["C", 0.5, 0.3333, 0.2368], ["C", 0.6667, 0.6667, 0.2368], ["C", 0.8333, 0.0, 0.2368], ["C", 0.6667, 0.1667, 0.2368], ["C", 0.8333, 0.5, 0.2368], ["C", 0.0, 0.8333, 0.2368], ["C", 0.0, 0.3333, 0.2368], ["H", 0.1667, 0.6667, 0.2605], ["H", 0.3333, 0.0, 0.2605], ["H", 0.1667, 0.1667, 0.2605], ["H", 0.3333, 0.5, 0.2605], ["H", 0.5, 0.8333, 0.2605], ["H", 0.5, 0.3333, 0.2605], ["H", 0.6667, 0.6667, 0.2605], ["H", 0.8333, 0.0, 0.2605], ["H", 0.6667, 0.1667, 0.2605], ["H", 0.8333, 0.5, 0.2605], ["H", 0.0, 0.8333, 0.2605], ["H", 0.0, 0.3333, 0.2605], ["O", 0.1909, 0.3349, 0.6434], ["O", 0.5127, 0.019, 0.6427], ["O", 0.4224, 0.6597, 0.8483], ["Ga", 0.848, 0.8662, 0.6579], ["O", 0.1987, 0.7097, 0.7858], ["O", 0.8432, 0.6658, 0.962], ["O", 0.6242, 0.5865, 0.7552], ["O", 0.2278, 0.0022, 0.7719], ["Ga", 0.1081, 0.9675, 0.8649], ["O", 0.5291, 0.2602, 0.8023], ["Ta", 0.8026, 0.988, 0.9351], ["O", 0.5069, 0.1686, 0.8585], ["Ga", 0.5263, 0.3627, 0.9379], ["O", 0.8155, 0.1564, 0.9636], ["Ga", 0.8705, 0.8806, 0.7711], ["O", 0.0015, 0.5054, 0.9633], ["Ga", 0.6324, 0.1532, 0.9392], ["O", 0.994, 0.1619, 0.9193], ["O", 0.4503, 0.5918, 0.9053], ["Ta", 0.2252, 0.1581, 0.7536], ["O", 0.5013, 0.5088, 0.6415], ["O", 0.996, 0.0533, 0.8533], ["O", 0.9995, 0.0159, 0.9633], ["O", 0.3527, 0.3607, 0.6873], ["O", 0.1837, 0.8283, 0.6426], ["O", 0.3408, 0.648, 0.9641], ["Ga", 0.353, 0.9941, 0.6662], ["O", 0.8475, 0.3242, 0.6952], ["O", 0.8053, 0.328, 0.9048], ["O", 0.6835, 0.0371, 0.9156], ["O", 0.1148, 0.5867, 0.8407], ["O", 0.1898, 0.5136, 0.6909], ["Ta", 0.8462, 0.6672, 0.8317], ["Ga", 0.434, 0.5171, 0.8685], ["Ga", 0.3526, 0.519, 0.6686], ["O", 0.7665, 0.418, 0.7513], ["O", 0.279, 0.3449, 0.8493], ["O", 0.9802, 0.6968, 0.9093], ["Ga", 0.8072, 0.9502, 0.84], ["O", 0.3089, 0.1348, 0.6457], ["Ta", 0.1487, 0.6605, 0.6737], ["O", 0.3978, 0.6714, 0.7405], ["O", 0.6825, 0.8416, 0.6417], ["O", 0.1524, 0.0247, 0.9035], ["Ga", 0.1852, 0.1945, 0.6716], ["Ga", 0.4586, 0.2831, 0.7044], ["O", 0.2985, 0.545, 0.7984], ["Ga", 0.0472, 0.35, 0.7162], ["O", 0.1984, 0.3559, 0.7467], ["Ta", 0.2307, 0.5441, 0.7597], ["O", 0.8156, 0.6768, 0.645], ["O", 0.0148, 0.0351, 0.7496], ["Ga", 0.6454, 0.5648, 0.6697], ["Ga", 0.5721, 0.6888, 0.7303], ["O", 0.7501, 0.2902, 0.844], ["O", 0.6793, 0.3225, 0.643], ["Ga", 0.8414, 0.477, 0.7138], ["Ta", 0.5861, 0.0867, 0.8293], ["Ga", 0.9754, 0.3244, 0.9085], ["Ta", 0.2972, 0.6878, 0.8242], ["O", 0.5023, 0.0118, 0.9636], ["Ta", 0.6967, 0.1865, 0.6703], ["O", 0.7073, 0.0325, 0.694], ["Ta", 0.665, 0.3446, 0.8799], ["Ga", 0.8075, 0.6785, 0.9203], ["O", 0.8734, 0.8813, 0.6968], ["O", 0.9335, 0.767, 0.7884], ["O", 0.6616, 0.4502, 0.6975], ["O", 0.7566, 0.761, 0.8469], ["O", 0.6612, 0.4955, 0.9094], ["O", 0.2915, 0.8364, 0.6904], ["O", 0.8461, 0.99, 0.7998], ["O", 0.2539, 0.0698, 0.8389], ["O", 0.4862, 0.484, 0.9626], ["Ga", 0.1352, 0.8386, 0.7936], ["O", 0.3091, 0.1562, 0.9634], ["O", 0.449, 0.2907, 0.7462], ["O", 0.5337, 0.2218, 0.9131], ["O", 0.0485, 0.491, 0.7419], ["O", 0.5334, 0.4191, 0.857], ["O", 0.5101, 0.1507, 0.6892], ["O", 0.2467, 0.1253, 0.7115], ["O", 0.322, 0.3218, 0.9192], ["O", 0.6784, 0.0051, 0.8492], ["O", 0.9939, 0.6336, 0.6972], ["O", 0.6481, 0.3202, 0.9634], ["O", 0.6837, 0.8503, 0.9643], ["O", 0.9933, 0.2978, 0.8117], ["Ga", 0.0845, 0.2487, 0.8424], ["Ta", 0.1655, 0.1448, 0.9347], ["O", 0.4058, 0.9006, 0.8238], ["O", 0.3231, 0.6512, 0.6439], ["O", 0.0066, 0.3201, 0.8687], ["O", 0.2866, 0.2575, 0.7938], ["O", 0.0146, 0.0178, 0.6427], ["Ta", 0.8528, 0.0292, 0.7158], ["Ga", 0.8624, 0.1659, 0.7845], ["Ga", 0.0321, 0.6716, 0.9453], ["O", 0.7273, 0.8676, 0.7447], ["O", 0.0189, 0.5312, 0.6425], ["O", 0.7094, 0.5321, 0.806], ["O", 0.1539, 0.4769, 0.917], ["O", 0.8382, 0.5337, 0.8596], ["O", 0.1815, 0.3278, 0.9636], ["Ga", 0.9463, 0.4096, 0.8422], ["O", 0.8054, 0.8449, 0.9114], ["O", 0.8165, 0.1655, 0.6417], ["O", 0.0536, 0.8118, 0.8373], ["O", 0.6796, 0.126, 0.793], ["Ta", 0.6189, 0.4205, 0.7706], ["Ta", 0.3182, 0.5052, 0.9362], ["Ta", 0.3876, 0.2548, 0.8293], ["O", 0.8873, 0.186, 0.7443], ["O", 0.0258, 0.1852, 0.6952], ["O", 0.5503, 0.6454, 0.6908], ["O", 0.1686, 0.8306, 0.964]]}, "definitions": "The barrier for holes is the channel's valence edge less the insulator's, and that for electrons is the insulator's conduction edge less the channel's. By our own rule, the glass's valence edge passes over one filled level for every 20 anions, which in oxides usually puts it 0.2 to 0.7 eV under the highest, and with nitrogen can put it further. Its conduction edge passes over up to as many empty levels that are spread over fewer than ten atoms.", "run_times": ["r²SCAN and HSE06 on the channel's crystal (8 atoms): 8 s on 16 vCPUs (Intel Xeon).", "melt, quench and vibrations of the glass with PET-MAD, 6 runs (110 atoms): 1,133 to 1,298 s each on 4 vCPUs (Intel Xeon).", "r²SCAN relaxation of the glass in the DFT code, 6 runs (110 atoms): 248 to 396 s each on 16 vCPUs (AMD EPYC, Intel Xeon).", "levels of the glass in the DFT code, once with HSE06 and twice with dielectric-dependent PBE0, 6 runs (110 atoms): 344 to 570 s each on 16 vCPUs (AMD EPYC).", "melt and quench of the insulator on the channel with PET-MAD, 10 runs (284 atoms): 977 to 1,609 s each on 16 vCPUs (AMD EPYC, Intel Xeon).", "r²SCAN relaxation of the stack in the DFT code, 10 runs (380 atoms): 268 to 787 s each on 16 vCPUs (Intel Xeon)."]}